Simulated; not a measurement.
{"formula": "Sc2MgNi2", "space_group": "Immm", "property": "orbital make-up of the electronic states", "method": {"name": "r²SCAN, with Löwdin's projections of the states", "program": "our DFT code", "known_error": "In our tests on 61 crystals, our DFT code and VASP agreed within 0.05 eV on a centre and 1 point on a share nine times in ten, but another choice of orbitals often changes a share by 10 to 60% of itself, and typically moves a centre by 0.1 eV, or by 0.3 for an early metal's d and 0.7 for a metal's p."}, "notes": ["Our DFT code projects the states on free atoms' orbitals, made orthogonal by Löwdin's method, and our own script averages over energy, so counts and shares are approximate.", "A shell's centre is the mean energy of the middle 80% of its filled states, over all its element's atoms, and its marks are the means around their 10% and 90% points. Its count includes its share of the bonds, so a formally empty shell has one too.", "Energies are from the Fermi level, and states are counted down to −12 eV, or −17 for Sc 3d. A shell may have gaps between its marks, so its centre is a mean and needn't be a level. Weight in a distant band can pull a mark far out, and the centre too.", "Densities of states are of both spins, and are converged to about 5%, except beside narrow peaks and in dips. Those at the Fermi level are averaged over about 0.1 eV, so beside a steep edge they take in its tail.", "The rest of the states lies in shells that aren't named, such as most elements' outer s, or in no orbital, as between the atoms. Most metals' empty p shells aren't projected on, so their neighbours' counts and shares take in part of that weight.", "The d shell of Sc is wide enough to take in part of the neighbours' states, so its weight in the filled states and at the Fermi level can be too high."], "caution": "The crystal's structure or ground state is in some doubt; see the notes after the results.", "values": {"filled_shells": {"Sc 3d": {"electrons_per_atom": 2.0, "centre_eV": -1.82, "lower_mark_eV": -3.5, "upper_mark_eV": -0.2}, "Ni 3d": {"electrons_per_atom": 8.9, "centre_eV": -2.09, "lower_mark_eV": -2.9, "upper_mark_eV": -1.3}}, "states_at_the_fermi_level_per_eV_per_atom": 0.73, "mean_states_per_eV_per_atom_in_ranges_from_the_fermi_level": {"−1.5 to 0 eV": 0.74, "−0.3 to 0 eV": 0.73, "0 to 0.3 eV": 0.62, "0 to 1.5 eV": 0.9}, "shares_at_the_fermi_level_percent": {"Sc 3d": 51, "Ni 3d": 17, "the rest": 32}, "states_at_the_fermi_level_per_eV_per_atom_of_its_element": {"Sc 3d": 0.92, "Ni 3d": 0.32}}, "structure": {"cell": {"a": 4.227, "b": 5.359, "c": 7.477}, "sites": [["Sc", "4i", 0, 0, 0.2932], ["Mg", "2b", 0, 0.5, 0.5], ["Ni", "4g", 0, 0.2834, 0]], "relaxed_in": "r²SCAN", "starting_structure": "a calculated one from the Alexandria database"}, "ground_state": {"method": "r²SCAN", "program": "our DFT code", "energy_above_hull_meV_per_atom": 43, "magnetic_order": "none"}, "notes_on_the_results": {"notes": ["Within 1.5 eV of the Fermi level the density of states, per eV and atom and averaged over about 0.1 eV, is highest (1.45) at the lower end of that range. Within 1.5 eV of the Fermi level it is lowest (0.48) at −0.95 eV.", "The remaining notes are on the crystal's structure and ground state.", "Another structure of this formula, one built by analogy with a form of Y₂MgNi₂, in space group P4/mbm, lies 20 meV per atom below the crystal."]}, "run_times": {"this_property": ["Our DFT code, r²SCAN single point with density of states (5 atoms, 11×11×11 k-mesh, 20×20×20 k-mesh for the density of states): 14 s on 16 vCPUs (AMD EPYC)."]}}